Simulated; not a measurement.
{"formula": "AgHg2O2(NO3)", "space_group": "Pnma", "property": "orbital make-up of the electronic states", "method": {"name": "r²SCAN+rVV10, with Löwdin's projections of the states", "program": "our DFT code", "known_error": "In our tests on 61 crystals, our DFT code and VASP agreed within 0.05 eV on a centre and 1 point on a share nine times in ten, but another choice of orbitals often changes a share by 10 to 60% of itself, and typically moves a centre by 0.1 eV, or by 0.3 for an early metal's d and 0.7 for a metal's p."}, "notes": ["Our DFT code projects the states on free atoms' orbitals, made orthogonal by Löwdin's method, and our own script averages over energy, so counts and shares are approximate.", "A shell's centre is the mean energy of the middle 80% of its filled states, over all its element's atoms, and its marks are the means around their 10% and 90% points. Its count includes its share of the bonds, so a formally empty shell has one too.", "What a shell has below the lowest energy that is counted, as in the 2s bands of N, O and F, is left out, so its count can be short.", "Energies are from the valence-band top, and states are counted down to −12 eV, or −17 for Hg 5d. A shell may have gaps between its marks, so its centre is a mean and needn't be a level. Weight in a distant band can pull a mark far out, and the centre too.", "The shares of the highest filled and the lowest empty state are means over any states that are degenerate with them. Those within 0.3 eV can differ, since a flatter band nearby can outweigh that state.", "These states are calculated without spin–orbit coupling, which would split Hg 5d.", "The remaining notes are on the crystal's structure and ground state.", "r²SCAN+rVV10 puts Cu's and Ag's filled d levels too high, so such a compound's gap is typically 0.8 to 1.5 eV too narrow, and can close."], "caution": "Some of these results are doubtful; see the notes after them.", "structure": {"cell": {"a": 6.039, "b": 6.719, "c": 12.431}, "sites": [["Ag", "4c", 0.2857, 0.25, 0.1505], ["Hg", "8d", 0.2055, 0.4992, 0.3971], ["N", "4c", 0.2941, 0.25, 0.6445], ["O", "4c", 0.1671, 0.25, 0.7235], ["O", "4c", 0.3305, 0.25, 0.3276], ["O", "4c", 0.395, 0.25, 0.9744], ["O", "8d", 0.1412, 0.5891, 0.1036]], "relaxed_in": "r²SCAN+rVV10", "starting_structure": "a measured one from the Crystallography Open Database"}, "values": {"filled_shells": {"Ag 4d": {"electrons_per_atom": 9.9, "centre_eV": -1.99, "lower_mark_eV": -3.7, "upper_mark_eV": -0.7}, "Hg 5d": {"electrons_per_atom": 9.7, "centre_eV": -6.11, "lower_mark_eV": -7.4, "upper_mark_eV": -4.1}, "N 2p": {"electrons_per_atom": 1.8, "centre_eV": -9.13, "lower_mark_eV": -9.5, "upper_mark_eV": -7.7}, "O 2p": {"electrons_per_atom": 4.8, "centre_eV": -3.97, "lower_mark_eV": -9.0, "upper_mark_eV": -1.3}}, "shares_within_0.3_eV_of_the_valence_band_top_percent": {"Ag 4d": 47, "O 2p": 43, "Hg 5d": 3, "the rest": 6}, "shares_within_0.3_eV_of_the_conduction_band_bottom_percent": {"O 2p": 28, "Hg 5d": 13, "Ag 4d": 4, "N 2p": 1, "the rest": 53}, "shares_of_the_highest_filled_state_percent": {"O 2p": 45, "Ag 4d": 42, "Hg 5d": 5, "the rest": 8}, "shares_of_the_lowest_empty_state_percent": {"O 2p": 26, "Hg 5d": 13, "Ag 4d": 7, "the rest": 53}}, "ground_state": {"method": "r²SCAN+rVV10", "program": "our DFT code", "energy_above_hull_meV_per_atom": 0, "magnetic_order": "none"}, "notes_on_the_results": {"notes": ["The rest of the states lies in shells that aren't named, such as most elements' outer s, or in no orbital, as between the atoms. At the conduction-band bottom it is so large that the named shells are a poor description. Most metals' empty p shells aren't projected on, so their neighbours' counts and shares take in part of that weight."]}, "run_times": {"this_property": ["Our DFT code, r²SCAN+rVV10 single point with density of states (36 atoms, 75 k-points, 405-point k-mesh for the density of states): 74 s on 16 vCPUs (AMD EPYC)."]}}